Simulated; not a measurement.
{"formula": "Nb2Se3S", "space_group": "P-3m1", "property": "relaxed structure and formation energy", "method": {"name": "r²SCAN+rVV10", "program": "dft", "known_error": "On layered crystals in our tests, it missed measured formation enthalpies by 0.08 eV per atom and volumes by 1.9% on average. Its competing phases and elements may have used any of our builds. Put on one zero, their energies agreed within 0.13 meV per atom in nine of ten, but about one magnetic run in fifty ended in another state."}, "notes": ["A learned potential took the relaxation's first steps, and DFT finished it. No distortion of lower symmetry was looked for, except any that an order of spins or orbitals brings, so the crystal may be unstable against one.", "The hull is built from a list of measured and predicted phases of these elements, in the same method. Most of those were relaxed by a learned potential and then loosely by DFT, which in a few left the potential's cell as it was.", "In our tests the cohesive energies of 22 transition metals missed by 0.4 eV per atom on average, and a compound carries its elements' errors in proportion.", "The states at the Fermi level are averaged over about 0.1 eV.", "A label such as Nb1 counts that element's sites, in the structure's order.", "The formation energy is relative to bcc Nb, trigonal Se and orthorhombic S₈.", "This is the lowest state found from eight collinear starts."], "values": {"formation_energy_eV_per_atom": -1.017, "energy_above_hull_meV_per_atom": 50, "cohesive_energy_eV_per_atom": 5.14, "band_gap_eV": 0.0, "states_at_fermi_level_per_eV_per_atom": 0.55, "unenhanced_sommerfeld_coefficient_mJ_per_K2_per_mol_of_atoms": 1.29, "density_g_per_cm3": 5.87, "volume_Å3_per_atom": 21.45, "magnetic_order": "none", "dimensions_of_bonding": 2, "is_polar": false, "nearest_neighbours_Å": {"Nb–S": 2.48, "Nb–Se": 2.6}, "neighbours": {"Nb1": "6 Se at 2.60 Å and 6 Nb at 3.46 Å [NbSe₆ octahedron, angles 83 to 97°]", "Nb2": "2 S at 2.48 Å, 4 Se at 2.60 Å and 6 Nb at 3.46 Å [NbS₂Se₄ octahedron, angles 83 to 97°]", "Se": "3 Nb at 2.60 Å", "S": "3 Nb at 2.48 Å"}, "lowest_mixture_of_other_formulas": [{"formula": "NbSe2", "space_group": "P6_3/mmc", "share_of_atoms": 0.6, "formation_energy_eV_per_atom": -1.009, "structure_is_from": "the Materials Project"}, {"formula": "Nb3S5", "space_group": "P1", "share_of_atoms": 0.267, "formation_energy_eV_per_atom": -1.335, "structure_is_from": "the Materials Project"}, {"formula": "NbSe3", "space_group": "P2_1/m", "share_of_atoms": 0.133, "formation_energy_eV_per_atom": -0.801, "structure_is_from": "the Materials Project"}], "energy_above_that_mixture_meV_per_atom": 50}, "structure": {"cell": {"a": 6.913, "c": 6.22}, "sites": [["Nb", "1a", 0, 0, 0], ["Nb", "3e", 0.5, 0, 0], ["Se", "6i", 0.1669, 0.8331, 0.2682], ["S", "2d", "1/3", "2/3", 0.7639]], "relaxed_in": "r²SCAN+rVV10", "before_relaxation": {"source": "a calculated one from the Alexandria database", "space_group": "P-3m1", "cell": {"a": 6.906, "c": 6.749}, "sites": [["Nb", "1a", 0, 0, 0], ["Nb", "3e", 0.5, 0, 0], ["Se", "6i", 0.1668, 0.8332, 0.2529], ["S", "2d", "1/3", "2/3", 0.779]]}}, "notes_on_the_results": {"notes": ["Through its 6 Se, Nb1 shares edges with 6 Nb. Through its 4 Se and 2 S, Nb2 shares edges with 6 Nb.", "The strongest bonds, judged by their lengths, form layers, and the shortest contact between those is Se–Se at 3.51 Å.", "Another structure of this formula, one from OQMD in space group P3m1, lies 43 meV per atom below the crystal. That structure has a formation energy of −1.061 eV per atom and 21.6 Å³ per atom, and is listed with 6 atoms in its primitive cell. On its own mesh of k-points, that structure's gap is zero in r²SCAN+rVV10 (a full calculation may find another magnetic order, and a gap that differs by about 1 eV)."]}, "run_times": {"relaxation_and_ground_state": ["The learned potential PET-MAD, first guess at the structure, which DFT may not use (12 atoms): 14 s on 4 vCPUs (AMD EPYC).", "r²SCAN+rVV10 single point, 3 runs (12 atoms): from 11 s (180 k-points, light settings) to 13 s (48 k-points, spin-polarised) on 4 vCPUs, summing to 35 s.", "r²SCAN+rVV10 single point, 8 runs (spin-polarised, light settings): from 8 s (12 atoms, 180 k-points) to 28 s (24 atoms, 144 k-points) on 16 vCPUs, summing to 2.0 min.", "r²SCAN+rVV10 relaxation, 6 runs (12 atoms): from 6 s (162 k-points, 7 steps) to 60 s (392 k-points, spin-polarised, 5 steps) on 16 vCPUs, summing to 3.6 min.", "r²SCAN+rVV10 single point with band energies (12 atoms, 180 k-points, bands at 114 k-points): 15 s on 16 vCPUs (Intel Xeon).", "Together these used 97 vCPU-minutes."]}}